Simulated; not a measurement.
{"formula": "Cu2ZnSnSe4", "space_group": "I-42m", "property": "relaxed structure and ground state", "method": {"name": "r²SCAN+D4", "program": "dft", "in_general": "The crystal is relaxed with density functional theory in a plane-wave PAW code, using r²SCAN+D4, with spin. That is r²SCAN, a meta-GGA functional, with the D4 correction for dispersion forces. DFT starts from a learned potential's guess (PET-MAD or PET-OMat) where that lies near the starting structure, and from the starting structure too where the guess goes far. A few collinear magnetic orders are tried wherever a moment survives, and the relaxation keeps the starting symmetry unless such an order lowers it. All this is at 0 K, for perfectly ordered crystals, without zero-point energy, spin–orbit coupling or a Hubbard U. D4 adds an attraction between pairs of atoms, whose strength goes by their elements, their numbers of neighbours and their estimated charges, and a term for triples. For many elements the pairs' strength can change abruptly with the number of neighbours, which put steps of up to 40 meV per atom in the energies of their measured crystals as we scaled the cells. Such steps turned up with Be, Na, Mg, K, Ca, Cr, Mn, Fe, Co, Ni, Rb, Sr, Tc, Ru, Pd, In, Sn, Cs, Ba, Eu, Re, Os, Tl and Pb, though seldom with some of them. Smaller ones, of up to about 7 meV per atom, also turned up with some of the other elements, most often Mo and W."}, "notes": ["The dispersion term of r²SCAN+D4 can change abruptly with an atom's number of neighbours. As we scaled measured crystals' cells, this put steps of up to 7 meV per atom in the energies of some with Sn. We didn't check this crystal or its elements' references for such a step. One could make its cell and energy wrong."], "values": {"volume_Å3_per_atom": 22.82, "density_g_per_cm3": 5.7, "formation_energy_eV_per_atom": -0.461, "band_gap_eV": 0.0, "magnetic_order": "none"}, "structure": {"cell": {"a": 5.666, "c": 11.372}, "sites": [["Cu", "4d", 0, 0.5, 0.25], ["Zn", "2a", 0, 0, 0], ["Sn", "2b", 0, 0, 0.5], ["Se", "8i", 0.2408, 0.2408, 0.1344]], "relaxed_in": "r²SCAN+D4", "starting_structure": "a calculated one from the Materials Project", "before_relaxation": {"space_group": "I-42m", "cell": {"a": 5.758, "c": 11.521}, "sites": [["Cu", "4d", 0, 0.5, 0.25], ["Zn", "2a", 0, 0, 0], ["Sn", "2b", 0, 0, 0.5], ["Se", "8i", 0.2409, 0.2409, 0.1352]]}}, "notes_on_the_results": {"notes": ["Relaxed Cu₂ZnSnSe₄: space group I-42m, 8 atoms in the primitive cell, 22.82 Å³ per atom, 5.70 g/cm³", "Neighbours: Cu has 4 Se at 2.40 Å [CuSe₄ tetrahedron]. Zn has 4 Se at 2.46 Å [ZnSe₄ tetrahedron, angles 103 to 113°]. Sn has 4 Se at 2.58 Å [SnSe₄ tetrahedron]. Se has 2 Cu at 2.40 Å, 1 Zn at 2.46 Å and 1 Sn at 2.58 Å.", "Formation energy: −0.461 eV per atom, from fcc Cu (space group Fm-3m), hcp Zn (space group P6_3/mmc), grey Sn (space group Fd-3m) and trigonal Se (space group P3_121).", "Magnetism: no moments. No lower state came from starting with parallel spins.", "Band gap (r²SCAN+D4): none, or under 0.05 eV, as the valence and conduction bands touch or nearly do. The density of states at the Fermi level, averaged over about 0.1 eV, is under 0.02 per eV per atom."], "on_the_method": {"caveats": ["This is the stannite ordering. Neutron studies find the kesterite ordering, with Cu and Zn partly mixed."]}}, "run_times": {"this_calculation": ["r²SCAN+D4 single point, 5 runs (8 atoms): from 8 s (200 k-points, light settings) to 39 s (200 k-points, spin-polarised, light settings) on 4 vCPUs (AMD EPYC), summing to 1.7 min.", "r²SCAN+D4 relaxation (8 atoms, 200 k-points, 5 steps): 46 s on 4 vCPUs (AMD EPYC).", "r²SCAN+D4 single point with band energies, 2 runs (8 atoms, 245 k-points): 12 s (bands at 3 k-points) and 31 s (bands at 105 k-points) on 4 vCPUs (AMD EPYC).", "r²SCAN+D4 single point with band energies (8 atoms, 245 k-points, bands at 392 k-points): 28 s on 16 vCPUs (AMD EPYC).", "Together these used 20 vCPU-minutes."]}}